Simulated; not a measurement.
{"title": "Diffusion of Ag through Ta₂AlC, by Al vacancies", "series": ["Ag in conducting carbides, on a metal's site", "Guests in Ta₂AlC, on the Al site"], "method": "Plane-wave PAW DFT in our DFT code, in a neutral periodic cell of the ideal crystal, of fixed size, at 0 K, with no zero-point energy or spin–orbit coupling. The learned potential PET-OMat-S 1.0 proposed starting structures, and gives none of the values. r²SCAN relaxed them with quicker settings: a 2×2×2 k-mesh, a smearing of 0.2 eV, coarser grids, larger cores for a host's late metals, and plane waves that fade out around 390 eV. r²SCAN's energies are single points at those structures, on a 6×6×5 mesh (interpolated from a coarser one) with that cutoff at 450 eV and a search for lower electronic and magnetic states, and are extrapolated from a smearing of 0.1 eV to none. PBEsol, RPBE and optB86b-vdW gave single points on the coarse mesh, with spin only where r²SCAN has moments and with those structures stretched to each one's own lattice, and take r²SCAN's correction for the mesh. HSE06 did likewise at r²SCAN's lattice, for r²SCAN's lowest form and highest saddle alone, though a hybrid on so coarse a mesh is unreliable in a conductor. Tantalum has 13 valence electrons.", "search": "The potential found 10 forms and tried 42 paths between them. r²SCAN then made 10 relaxations, screened the saddles that could matter by single points, and made 5 climbing-image elastic bands, from bent starts. No saddle's vibrations were calculated. The search allows one vacancy, within 6.1 Å of the guest, and at most one host atom on a wrong site, so it leaves out clusters of vacancies. This is diffusion through the perfect lattice, while in a real film grain boundaries are often much faster.", "definitions": "The migration barrier is the highest saddle of the lowest path found on which the guest can travel without end, over the defect's lowest form. The pair has to travel as a whole, so the vacancy must also get round the guest, or leave it and come back. A binding energy is positive where the two attract. The activation energies are the highest saddle over the lone guest on its site, with and without the cost of making the vacancy, and hold at low temperature while few guests are paired. But where a vacancy costs less than the binding energy, most guests on these sites are paired in equilibrium, so the one with equilibrium vacancies counts from the pair, and equals the migration barrier. Clusters aren't allowed for. A guest that prefers another sort of site has to pay that difference too. A removed host atom joins its own pure element (body-centred cubic Ta; face-centred cubic Al; diamond), so energies for different sites aren't for one equilibrium. A relaxation volume is by how much the defect would swell the crystal at a fixed shape (which the bulk modulus also assumes), and directions are on the conventional cell's three axes.", "known_errors": "Against measurements, the main method's activation energies with equilibrium vacancies, taken at a pure element's chemical potential or midway between the two and not at these records' narrower limits, were 51% off on average (2.25 eV, and at worst 101% too high, for Mo in MoSi₂) for 10 cases in TiC, ZrC, NbC, NiAl, MoSi₂, TiSi₂, CoSi₂ and TiN, and 9 were too high. That misses our mark for the values. The other functionals erred alike. The cell's size and the search's limits explain a part. The rest, which wasn't tested, is probably that real samples are off stoichiometry, and diffuse by clusters of defects or along boundaries. So diffusion in a real film may be many decades faster. The barrier wasn't checked apart from the other terms. In tests, a final mesh 1.6 times as dense moved 9 barriers by 0.01 eV on average (0.4% of their size, and 0.03 eV at most), and 21 vacancies' formation energies by 0.03 eV on average (1.4% of their size, and 0.13 eV at most). Cells of twice the size moved 14 barriers by 0.09 eV on average (3.0% of their size, and 0.39 eV at most), and 12 vacancies' formation energies by 0.07 eV on average (2.3% of their size, and 0.29 eV at most). VASP in our DFT code's place moved 7 barriers by 0.01 eV on average (0.3% of their size, and 0.02 eV at most), and 4 vacancies' formation energies by 0.01 eV on average (0.3% of their size, and 0.02 eV at most). The search can miss a lower path or form. Of 53 routes that a test searched again, twice as hard and with other potentials, 4 ended with a saddle or a resting form over 0.1 eV lower, and 2 with one that much higher, by up to 23% of the barrier. Binding energies are less sure in proportion. The denser mesh moved 7 of them by 0.03 eV on average (9% of their size, and 0.06 eV at most), and the larger cells moved 10 by 0.04 eV (10%, and 0.14 eV at most).", "host": {"name": "Ta₂AlC", "structure": "layered MAX phase", "space_group": "P6_3/mmc (194)", "r²SCAN lattice constants, Å": [3.076, 3.076, 13.93], "r²SCAN bulk modulus, GPa": 205, "supercell": "128 sites, at least 12.3 Å from their images", "formation energy, eV per atom": {"r²SCAN": -0.62, "PBEsol": -0.58, "RPBE": -0.56, "optB86b-vdW": -0.57}}, "values": {"migration barrier, eV": {"r²SCAN": 0.67, "PBEsol": 0.69, "RPBE": 0.64, "optB86b-vdW": 0.65, "HSE06": 0.7}, "vacancy's formation energy, eV": {"against pure Al": {"r²SCAN": 2.94, "PBEsol": 3.01, "RPBE": 2.71, "optB86b-vdW": 2.92}}, "activation energy with equilibrium vacancies, eV": {"against pure Al": {"r²SCAN": 3.74, "PBEsol": 3.8, "RPBE": 3.45, "optB86b-vdW": 3.68}}, "binding energy of the lowest pair, eV": {"r²SCAN": -0.13, "PBEsol": -0.1, "RPBE": -0.1, "optB86b-vdW": -0.11}, "activation energy at a fixed concentration of vacancies, eV": {"r²SCAN": 0.8, "PBEsol": 0.79, "RPBE": 0.74, "optB86b-vdW": 0.76}, "r²SCAN binding energy of a pair 5.33 Å apart, eV": -0.13, "the path's highest hop that moves the guest": {"in which": "the guest moves 2.93 Å", "its top over the lowest pair, eV": {"r²SCAN": 0.59, "PBEsol": 0.62, "RPBE": 0.58, "optB86b-vdW": 0.6}}, "directions": "That barrier is for travel within the (0 0 1) plane or any equivalent. No way in all three dimensions was established. A vacancy that goes further than 6.1 Å from the guest wasn't tried, and might open more directions at that barrier.", "agreement": "r²SCAN, PBEsol, RPBE and optB86b-vdW put the migration barrier from 0.64 to 0.69 eV, a spread of 7% of r²SCAN's value."}, "rates": {"about": "Each is log₁₀ of a rate in s⁻¹, as ν exp(−E/kT) with that functional's energy. ν is 3.7 THz, the frequency in a sine-shaped well of the limiting hop's r²SCAN height, length and mass. That leaves out the entropy and the number of equivalent hops, which can add two or more decades, and an error of 0.1 eV is 0.75 decades at 400 °C.", "one pair's passages over the highest saddle": {"100 °C": {"r²SCAN": 3.5, "PBEsol": 3.3, "RPBE": 4.0, "optB86b-vdW": 3.8}, "400 °C": {"r²SCAN": 7.6, "PBEsol": 7.4, "RPBE": 7.8, "optB86b-vdW": 7.7}, "800 °C": {"r²SCAN": 9.4, "PBEsol": 9.3, "RPBE": 9.6, "optB86b-vdW": 9.5}}}, "the lowest form, in r²SCAN": {"form": "The guest is on a site of Al, 0.02 Å from its centre. Empty site: Al (5.3 Å from the guest).", "guest's nearest atoms' distances, Å": {"Ta": [2.88, 2.88, 2.89, 2.89, 2.9, 2.9], "Al": [3.0, 3.03, 3.04, 3.06, 3.06, 3.08]}, "guest's moment, μB": 0.0, "relaxation volume, Å³": 2.8, "atoms around the guest (x y z from it, Å)": "Ta -1.54 0.87 2.27; Ta -1.54 0.87 -2.27; Ta 1.56 0.86 -2.27; Ta 1.56 0.87 2.27; Ta 0.01 -1.81 2.27; Ta 0.01 -1.81 -2.27; Al 1.53 2.58 0.00; Al -1.48 -2.64 0.00; Al 3.04 0.00 0.00; Al -1.60 2.61 0.00; Al 1.50 -2.67 0.00; Al -3.08 0.05 0.00"}, "the highest saddle, in r²SCAN": {"on a hop in which": "an atom of Al moves 2.92 Å", "that atom's nearest atoms' distances, Å": {"Al": [2.55, 2.9], "Ta": [2.66, 2.66, 2.98, 2.98, 3.06, 3.06]}, "guest's nearest atoms' distances, Å": {"Ta": [2.86, 2.86, 2.87, 2.87, 2.91, 2.91], "Al": [2.96, 3.01, 3.02, 3.07, 3.1]}, "guest's moment, μB": 0.0, "relaxation volume, Å³": 4.8, "atoms around the guest (x y z from it, Å)": "Ta -1.52 0.86 -2.26; Ta -1.52 0.86 2.26; Ta 1.59 0.87 -2.23; Ta 1.59 0.87 2.23; Ta 0.02 -1.83 2.26; Ta 0.02 -1.83 -2.26; Al -1.41 2.60 0.00; Al -3.01 0.01 0.00; Al 3.01 -0.29 0.00; Al -1.49 -2.68 0.00; Al 1.49 -2.72 0.00"}, "path": {"about": "Energies here are r²SCAN's with the quicker settings, over form A, which is the lowest with the final ones. These hops can be repeated without end, and each round advances the guest by 2.66 Å along [2 1 0] on average.", "forms": {"A": {"energy, eV": 0.0, "form": "The guest is on a site of Al, 0.02 Å from its centre. Empty site: Al (5.3 Å from the guest)."}, "B": {"energy, eV": 0.12, "form": "The guest is on a site of Al, 0.07 Å from its centre. Empty site: Al (3.0 Å from the guest)."}}, "hops": [{"from": "A", "to": "B", "in which": "an atom of Al moves 2.92 Å", "top, eV": 0.69}, {"from": "B", "to": "B", "in which": "an atom of Al moves 2.86 Å", "top, eV": 0.62}, {"from": "B", "to": "B", "in which": "the guest moves 2.93 Å", "top, eV": 0.6}, {"from": "B", "to": "A", "in which": "an atom of Al moves 2.92 Å", "top, eV": 0.69}]}, "run_times": ["r²SCAN relaxation of the perfect supercell, in our DFT code (128 atoms): 80 s on 16 vCPUs (AMD EPYC).", "r²SCAN single points at the full cutoff, on the fine mesh with a search for lower electronic states, and on the coarse mesh, in our DFT code, 9 runs (127 to 128 atoms): 339 to 1,194 s each on 32 vCPUs (AMD EPYC, Intel Xeon).", "single points in PBEsol, RPBE, optB86b-vdW, in our DFT code, 4 runs (127 to 128 atoms): 121 to 1,772 s each on 8 vCPUs (AMD EPYC).", "relaxations of a reference crystal or molecule in each functional, in our DFT code, 10 runs (1 to 8 atoms): 5 to 43 s each on 8 vCPUs (AMD EPYC, Intel Xeon).", "a search for forms and paths with the learned potential PET-OMat-S 1.0, which only proposes structures (127 atoms): 758 s on 8 vCPUs (AMD EPYC).", "a stretch of the search for the lowest path, which is many r²SCAN relaxations and elastic bands, in our DFT code, 2 runs (127 atoms): 334 to 2,951 s each on 16 vCPUs (AMD EPYC, Intel Xeon).", "single points in HSE06, in our DFT code (127 atoms): 70 s on one H100.", "a search for single sites' forms with the learned potential PET-OMat-S 1.0, which only proposes structures, 2 runs (127 to 128 atoms): 112 to 206 s each on 4 vCPUs (AMD EPYC).", "r²SCAN relaxations of one site, in our DFT code, 2 runs (127 to 128 atoms): 159 to 257 s each on 8 vCPUs (AMD EPYC, Intel Xeon)."]}